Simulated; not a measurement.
{"formula": "Fr2Mg3H8", "space_group": "C2/m", "property": "refractive index and optical absorption", "method": {"name": "r²SCAN by independent particles, moved to HSE06's gap, without excitons, local fields, phonons or spin–orbit coupling", "program": "dft", "known_error": "In our tests on 54 crystals with direct gaps over 1.2 eV, it missed the refractive index measured below the gap by 3% on average, while Abbe numbers were about a quarter too high, and absorption near the edge was often only half the measured."}, "notes": ["The onsets share the error of HSE06's gap. In our tests on 150 semiconductors to which it gave 1 to 4 eV, HSE06 missed the measured gap by 0.3 eV on average, and was up to about 1 eV too narrow in ionic ones.", "The remaining notes are on the crystal's structure and ground state.", "Nearly all the compounds of Fr from which the hull is built are copies of like elements' compounds, so a missing competing phase is likelier than usual.", "The gap in r²SCAN is typically 20 to 30% too narrow, by our tests."], "caution": "Some of these results are doubtful; see the notes after them.", "values": {"refractive_index_at_long_wavelengths": 1.8, "electronic_permittivity": 3.22, "refractive_index_at_589_nm": 1.85, "refractive_index_at_589_nm_by_polarisation": {"at 5° from c": 1.83, "along b": 1.86, "nearly perpendicular to the bc plane": 1.86}, "birefringence_at_long_wavelengths": 0.022, "birefringence_at_589_nm": 0.026, "abbe_number": 21, "onset_of_direct_absorption_at_1_per_μm_eV": 4.26, "onset_above_band_gap_eV": 0.94, "onset_of_direct_absorption_at_10_per_μm_eV": 4.72, "direct_absorption_at_589_nm_per_μm": 0, "efficiency_of_an_ideal_solar_cell_0.5_μm_thick_by_direct_absorption_percent": 0.1}, "structure": {"cell": {"a": 14.236, "b": 6.315, "c": 5.327, "beta": 109.19}, "sites": [["Fr", "4i", 0.2819, 0, 0.8193], ["Mg", "2a", 0, 0, 0], ["Mg", "4h", 0, 0.2565, 0.5], ["H", "4i", 0.0779, 0, 0.4007], ["H", "4i", 0.4105, 0, 0.4967], ["H", "8j", 0.0718, 0.2088, 0.8703]], "relaxed_in": "r²SCAN", "starting_structure": "a guess, made by putting other elements into another crystal's structure, with its cell estimated from like compounds, by learned potentials and a fit to DFT's volumes"}, "ground_state": {"method": "r²SCAN", "program": "dft", "energy_above_hull_meV_per_atom": 38, "magnetic_order": "none"}, "notes_on_the_results": {"notes": ["Every transition is moved up by 0.50 eV, which makes the least direct gap 3.64 eV, as in HSE06. The band gap in HSE06 is 3.32 eV, and without phonons nothing is absorbed between the two.", "The transition across r²SCAN's least direct gap, at Γ, is forbidden or nearly so: its Kane energy 2|p|²/m is under 0.01 eV. The first transition at that point whose mean Kane energy is 1 eV or more lies 1.11 eV higher.", "Direct absorption that is under 1 per μm, but can still matter in a thick piece, begins at the least direct gap of 3.64 eV.", "Some polarisation reaches 1 per μm at 4.03 eV, and at 4.55 eV all of them do, a spread of 0.52 eV. The first polarisation lies at 50° from a and the last along b, 90° apart.", "Up to 11 eV, the mean ε₂, smoothed by 0.1 eV, has a peak of 4.3 at 7.4 eV.", "Spin–orbit coupling, which is left out, narrows the least direct gap by 0.06 eV, and may move the onsets by as much."]}, "run_times": {"this_property": ["HSE06 single point with band energies (13 atoms, 48 k-points, bands at 3 k-points): 20 s on 16 vCPUs (Intel Xeon).", "r²SCAN single point with independent-particle optics, 2 runs (13 atoms, 75 k-points): 21 s (1 k-point for the optics, 23 empty bands) and 5.8 min (46 empty bands, k·p interpolation between the k-points) on 4 vCPUs (Intel Xeon).", "Together these used 30 vCPU-minutes."]}}